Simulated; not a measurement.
{"formula": "BeAs2", "space_group": "C2/c", "property": "point defect", "of": {"defect": "O on As's site", "site": ["As", "8f", 0.1691, 0.0627, 0.9273]}, "method": {"name": "HSE06 supercell at one k-point, with the atoms held where r²SCAN left them after a search in PBEsol, and corrected for its size", "program": "VASP 6.6.1, with our DFT code for the band gap and the permittivities, and pydefect 0.10.1 for the correction", "known_error": "Twenty donors' levels were 0.13 eV from measured ones on average, but the eight deeper than 0.1 eV were 0.3 off and the worst 1.2."}, "notes": ["Only the nearest neighbours are listed, so longer bonds may be left out."], "caution": "Some of these results are doubtful; see the notes after them.", "structure": {"cell": {"a": 10.694, "b": 10.692, "c": 8.369, "beta": 108.61}, "sites": [["Be", "8f", 0.0826, 0.1862, 0.0755], ["Be", "8f", 0.17, 0.4389, 0.4242], ["As", "4e", 0, 0.0746, 0.25], ["As", "4e", 0, 0.5503, 0.25], ["As", "8f", 0.0798, 0.3125, 0.5705], ["As", "8f", 0.1691, 0.0627, 0.9273], ["As", "8f", 0.2381, 0.3122, 0.2504]], "relaxed_in": "r²SCAN", "starting_structure": "a guess, made by putting other elements into another crystal's structure, and relaxing or resizing it with learned potentials"}, "values": {"host_band_gap_eV": 1.01, "stable_charges": [0, -1, -2], "transition_levels": [{"charges": "0/-1", "above_valence_band_eV": 0.36, "below_conduction_band_eV": 0.65}, {"charges": "-1/-2", "above_valence_band_eV": 0.88, "below_conduction_band_eV": 0.13}]}, "ground_state": {"method": "r²SCAN", "program": "our DFT code", "energy_above_hull_meV_per_atom": 0, "magnetic_order": "none"}, "notes_on_the_results": {"notes": ["Charges from +1 to −3 were calculated, in a supercell of 48 atoms whose images lie 9.9 Å apart. There, at one mean-value k-point, away from Γ, VASP relaxed 22 defect structures with PBEsol, and then, with r²SCAN, the best at each charge that the defect held. A relaxation stops, often at its first step in the second functional, once it is predicted to gain under 4 meV more in the first or 8 meV in the second, and that gain is counted. One that runs out of steps may have up to 50 meV left. The size correction (after Kumagai and Oba) uses a static permittivity of 11.5 to 12.0 by axis. Of three sites it is on the one that is lowest at a charge of +1, by 0.46 and 0.59 eV in PBEsol. Its other charges were started only there, and on another site its levels may differ. Of the five sites that As has, only three were calculated.", "VASP then ran HSE06 on four of the defect's structures and on the perfect cell, with the atoms held. Those are the states that were stable in r²SCAN or might become so, and the hybrid hasn't tested any other charge. The valence-band top is the perfect cell's highest level, moved by r²SCAN's step from its k-point to the true top, and the gap of 1.0 eV is HSE06's by our DFT code.", "As the Fermi level rises through the gap, the defect's charge goes from 0 to −1, then −2. (0/−1) lies 0.36 eV above the valence-band top and 0.65 eV below the conduction-band bottom. (−1/−2) lies 0.88 eV above the valence-band top and 0.13 eV below the conduction-band bottom. No positive state was found to be stable in the gap (though the crossing (+1/0) lies only 0.20 eV inside the valence band).", "Counting from the valence-band top, the study from r²SCAN's energies, in the same gap, has (0/−1) shallow, about 0.029 eV from the valence-band top by a hydrogen-like model. Not all of that study's levels are settled.", "At a charge of 0, with one unpaired electron and 64% of the atoms' spin on two As, it has 2 Be at 1.51 Å, where As had 2 Be at 2.21 Å and 2 As at 2.43 Å (of which 2 As are now 2.72 to 2.95 Å away), and lies 0.4 Å off the site. At a charge of −1, it has 2 Be at 1.51 Å, where As had 2 Be at 2.21 Å and 2 As at 2.43 Å (of which 2 As are now 2.77 to 2.97 Å away), and lies 0.5 Å off the site. At a charge of −2, with one unpaired electron and 61% of the atoms' spin on two As, it has 2 Be at 1.48 Å, where As had 2 Be at 2.21 Å and 2 As at 2.43 Å (of which 2 As are now 2.91 to 2.97 Å away), and lies 0.7 Å off the site.", "That near the conduction-band bottom, and at so high a charge, (−1/−2) may not lie in the gap at all, given the error of the correction for the cell's size.", "The remaining notes are on the crystal's structure and ground state.", "At its size, the gap in r²SCAN is typically 20 to 40% too narrow, by our tests, and can be under half the real one."]}, "run_times": {"this_property": ["Our DFT code, r²SCAN single point (24 atoms, 18 k-points): 17 s on 4 vCPUs (AMD EPYC).", "Our DFT code, HSE06 single point with band energies, 2 runs (24 atoms, 45 k-points): 4.1 min (bands at 2 k-points) and 4.5 min (bands at 1 k-point) on 32 vCPUs (AMD EPYC).", "Our DFT code, r²SCAN single point with band energies (24 atoms, 45 k-points, bands at 4 k-points): 12 s on 16 vCPUs (AMD EPYC).", "Our DFT code, r²SCAN DFPT Γ-point phonons, permittivity and Born charges with their ground state (24 atoms, 100 k-points, further k-points of its own for the field's response): 5.8 min on 16 vCPUs (AMD EPYC).", "pydefect, finite-size charge corrections, 26 runs: 2 to 3 s each on 4 vCPUs, summing to 57 s.", "Its runs, timed or not, include those on the perfect crystal, and the semilocal search for the defect's structures."]}}